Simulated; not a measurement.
{"formula": "CsLiPaTe4", "space_group": "P2_1/m", "property": "orbital make-up of the electronic states", "method": {"name": "r²SCAN+rVV10, with Löwdin's projections of the states", "program": "our DFT code", "known_error": "In our tests on 61 crystals, our DFT code and VASP agreed within 0.05 eV on a centre and 1 point on a share nine times in ten, but another choice of orbitals often changes a share by 10 to 60% of itself, and typically moves a centre by 0.1 eV, or by 0.3 for an early metal's d and 0.7 for a metal's p."}, "notes": ["Our DFT code projects the states on free atoms' orbitals, made orthogonal by Löwdin's method, and our own script averages over energy, so counts and shares are approximate.", "A shell's centre is the mean energy of the middle 80% of its filled states, over all its element's atoms, and its marks are the means around their 10% and 90% points. Its count includes its share of the bonds, so a formally empty shell has one too.", "Energies are from the Fermi level, and states are counted down to −12 eV, or −17 for Cs 5p, Pa 6d, Te 5s and Te 5p. A shell may have gaps between its marks, so its centre is a mean and needn't be a level. Weight in a distant band can pull a mark far out, and the centre too.", "In reality the 5f states of Pa are much changed by spin–orbit coupling and by correlation, which are left out, so their figures are only a rough guide.", "Densities of states are of both spins, and are converged to about 5%, except beside narrow peaks and in dips. Those at the Fermi level are averaged over about 0.1 eV, so beside a steep edge they take in its tail.", "The empty d shell of Cs isn't projected on, though those of Ca, Sr and Ba are. So the other atoms' figures take in part of that weight, and can read up to about a fifth higher than they would beside one of those three.", "The rest of the states lies in shells that aren't named, such as most elements' outer s, or in no orbital, as between the atoms. Most metals' empty p shells aren't projected on, so their neighbours' counts and shares take in part of that weight.", "The d shell of Pa is wide enough to take in part of the neighbours' states, so its weight in the filled states and at the Fermi level can be too high.", "These states are calculated without spin–orbit coupling, which would split Cs 5p and Te 5p.", "The remaining notes are on the crystal's structure and ground state.", "Few compounds of Pa have been made, so a missing competing phase is likelier than usual.", "DFT can miss strong correlation in the 5f bands of protactinium, so the real states at the Fermi level may be quite different."], "values": {"filled_shells": {"Cs 5p": {"electrons_per_atom": 6.0, "centre_eV": -9.13, "lower_mark_eV": -9.4, "upper_mark_eV": -8.9}, "Pa 6d": {"electrons_per_atom": 2.9, "centre_eV": null, "lower_mark_eV": null, "upper_mark_eV": -1.7}, "Pa 5f": {"electrons_per_atom": 1.8, "centre_eV": -1.59, "lower_mark_eV": -3.1, "upper_mark_eV": -0.5}, "Te 5s": {"electrons_per_atom": 1.7, "centre_eV": -11.05, "lower_mark_eV": -12.3, "upper_mark_eV": -8.7}, "Te 5p": {"electrons_per_atom": 4.4, "centre_eV": -2.57, "lower_mark_eV": -4.5, "upper_mark_eV": -1.2}}, "states_at_the_fermi_level_per_eV_per_atom": 0.16, "mean_states_per_eV_per_atom_in_ranges_from_the_fermi_level": {"−1.5 to 0 eV": 0.45, "−0.3 to 0 eV": 0.12, "0 to 0.3 eV": 0.58, "0 to 1.5 eV": 1.35}, "shares_at_the_fermi_level_percent": {"Pa 5f": 67, "Te 5p": 26, "Pa 6d": 4, "Te 5s": 1, "the rest": 2}, "states_at_the_fermi_level_per_eV_per_atom_of_its_element": {"Pa 6d": 0.044, "Pa 5f": 0.76, "Te 5s": 0.004, "Te 5p": 0.072}}, "structure": {"cell": {"a": 7.683, "b": 6.258, "c": 10.449, "beta": 109.13}, "sites": [["Cs", "2e", 0.2121, 0.25, 0.0486], ["Li", "2e", 0.7359, 0.25, 0.6815], ["Pa", "2e", 0.2716, 0.25, 0.5606], ["Te", "2e", 0.5306, 0.25, 0.8387], ["Te", "2e", 0.5615, 0.25, 0.4153], ["Te", "4f", 0.0209, 0.5084, 0.6895]], "relaxed_in": "r²SCAN+rVV10", "starting_structure": "a calculated one from the Alexandria database"}, "ground_state": {"method": "r²SCAN+rVV10", "program": "our DFT code", "energy_above_hull_meV_per_atom": 56, "magnetic_order": "none"}, "notes_on_the_results": {"notes": ["Part of Pa 6d lies far down, among the s bands, which pull its lower mark down to −11.0 eV, and can pull its centre too, which comes out at −3.94 eV, so neither is given as a value.", "Within 1.5 eV of the Fermi level the density of states, per eV and atom and averaged over about 0.1 eV, is highest (3.58) at +0.40 eV. It stays above half of that from +0.28 to +0.88 eV. Within 1.5 eV of the Fermi level it is lowest (0.093) at −0.35 eV.", "The remaining notes are on the crystal's structure and ground state.", "Spin–orbit coupling takes the ground state's density of states at the Fermi level from 0.16 to 0.26 per eV per atom."]}, "run_times": {"this_property": ["Our DFT code, r²SCAN+rVV10 single point with density of states (14 atoms, 120 k-points, 693-point k-mesh for the density of states): 9.0 min on 16 vCPUs (Intel Xeon)."]}}